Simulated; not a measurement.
{"property": "core-level binding energies and their shifts (XPS)", "surface": "bare cubic TaN(100), distorted", "species": "PH3 (phosphine), adsorbed whole. Its P is bonded to 1 Ta of the surface.", "series": ["Core levels after adsorption of the hydrides of Si, P, S and Cl on bare cubic TaN(100), distorted, changing the element", "Core levels after adsorption of the hydrides of group 15 on bare cubic TaN(100), distorted, changing the element", "Core levels after adsorption of the compounds MH3 on bare cubic TaN(100), distorted, changing the central atom M", "Core levels after adsorption of PH3 on the bare (100) faces of cubic nitrides and carbides, changing the compound"], "slab": "The slab was cut from the bulk crystal, with 3 atomic layers. The lowest is held at the bulk's places. The best arrangements from annealing with the learned potential PET-MAD-S were at most 0.01 eV lower in DFT. Here its cell has 48 Ta, 48 N, P and 3 H in all, on 1.54 nm², which makes 0.65 of the added species per nm². Real cubic TaN has vacancies. This perfect, thin slab distorts, which lifts one top N in four and lowers the energy by about 0.17 eV for each top Ta. That pattern is this cell's, not a measured one, and an adsorbate can change it. The clean face is metastable, as a rearranged form of a slab of 64 atoms lies about 0.9 eV lower in r²SCAN+rVV10.", "definition": "A binding energy is the energy that takes one electron out of that atom's core shell, with the other electrons relaxed and the nuclei held, as in the main line of an X-ray photoelectron spectrum (XPS). It counts from the Fermi level. For a shift from a gas, the clean face's work function is added. A shift is this line less the other, so that a positive one is a higher binding energy. Its initial-state part is the change in the depth of the shell's Kohn–Sham level without a hole, and its final-state part is the rest, which is negative where the hole is better screened. Satellites, multiplets and vibrations are left out.", "method": "Plane-wave PAW DFT in VASP 6.6.1, in r²SCAN, RPBE and PBEsol, all on that one structure, with a cutoff of 450 eV, real-space projectors, Gaussian smearing of 0.15 eV, a Γ-centred 3×3 mesh, and the Coulomb kernel cut off across the vacuum. The PAW files are Ta_pv, N_GW, P_GW and H. Each energy is the difference of two self-consistent total energies, with and without the hole (ΔSCF). The hole is spherical and has no spin, and the rest of the core is frozen. The runs have no spin. The electron goes to the Fermi level. Our own classical correction, for a charge and its mirror image with the calculated dipole, takes out the repulsion of the hole's periodic images. Charges are Bader's, from critic2, and count the hole's own. They're only a rough guide to a shift, since a hole makes its atom's basin swell, and the border between two atoms of one element moves easily. So a species' gain of Bader electrons overstates what the hole draws from the slab, most of all where its atom is bonded to the surface. A bond here is a distance within about 0.4 Å of the sum of two covalent radii.", "scale": "The calculation gives only differences, so each functional is made to match one measured line of each element, which no shift depends on: P 2p3/2 at 137.04 eV in PH3 gas (our estimate from the 136.87 eV of Perry et al., 1974, on a later calibration); Ta 4f7/2 at 21.6 eV from the Fermi level in tantalum (as given by the X-Ray Data Booklet); N 1s at 405.52 eV in NH3 gas (as given by Jana and Herbert, 2023).", "known_errors": "Our lab check was on faces of metals, clean and with atoms or small molecules. r²SCAN missed 19 measured shifts of the substrate's own top atoms by 0.07 eV on average, or 20% of their mean size (RPBE by 0.06 eV and PBEsol by 0.06 eV), and by 0.1 at most, and had the right sign in 15 of the 15 of 0.2 eV or more. It missed 34 binding energies by 0.20 eV on average, or 0.05% (RPBE by 0.26 eV and PBEsol by 0.27 eV), and by 0.7 at most. In a change of those from one species or surface to another it missed by 0.29 eV, or 23% of the changes' mean size. That met our own marks. It had no case like this one, with such a species on this sort of substrate, so these values' errors may be larger. The scale of Ta is set in a metallic crystal, and carries over to other materials less well. On such scales r²SCAN's binding energies of gases were off from measurements by -0.1 to +0.1 eV for Sn, -1.2 to -0.3 eV for Ti, -1.1 to -0.3 eV for Cr, +0.3 to +0.4 eV for Fe and +0.2 to +0.9 eV for Co (at most 0.3%), and no other element was tested. A distance between such a line and another element's has that error too, and shifts between like compounds should be surer. On the molecules by which we chose the PAW files, r²SCAN's shifts differed on average from those of all-electron PySCF, whose whole core relaxes, by 0.25 eV for P (7%; 6 molecules; 0.10 eV in the final-state part alone), 0.19 eV for Ta (6%; 3 molecules; 0.07 eV in the final-state part alone) and 0.04 eV for N (1%; 8 molecules; 0.02 eV in the final-state part alone). In tests on Al, Cu or Ru, a line moved by 0.02 eV on average and 0.07 at most with the holes twice as far apart, at the same coverage (6 holes, in PBEsol); by 0.01 eV on average and 0.02 at most with a finer k-mesh (6 holes, in PBEsol); by 0.04 eV on average and 0.14 at most with a cutoff of 600 eV and exact projectors (6 holes, in r²SCAN). At the top of a tall species the holes' distance moved one by 0.11 eV. No thicker slab of a metal was tested. No shift of a surface species from a free molecule was checked against measurements, and such a one also has the error of the face's vacuum level. The lines are for this coverage, and include the field of the species in the other cells. In three PBEsol tests outside metals, a quarter of the coverage moved a line by 0.14 to 0.37 eV, or 14 to 27% of the species' change to the vacuum level. A line also depends on its structure: bonds 0.02 Å shorter moved one molecule's Hf 4f by 0.22 eV.", "substrate": {"about": "Its own lines are of a hole in a supercell of 128 atoms of the bulk crystal, at the slab's calculated lattice. The scales' crystals have lattices of their own, so even a pure metal's line can differ a little from the one that sets its scale.", "doubt": "Ta's levels in the clean slab's middle lie 0.8 eV higher than the bulk's, from the Fermi level in r²SCAN. So the slab is probably too thin, or too distorted, and its lines and shifts may be off by as much.", "binding_energy_eV": {"Ta 4f7/2": {"r²SCAN": 24.02, "RPBE": 23.92, "PBEsol": 23.89}, "N 1s": {"r²SCAN": 398.42, "RPBE": 398.45, "PBEsol": 398.64}}, "clean_face's_work_function_eV": {"r²SCAN": 3.28, "RPBE": 3.18, "PBEsol": 3.49}, "work_function_with_the_species_in_r²SCAN_eV": 2.92}, "lines": [{"line": "P 2p3/2", "atom": "P1", "which_is": "P in PH3, bonded to 3 H, and to Ta of the surface", "atoms_like_it_with_itself": 1, "bond_lengths_ang": {"H": [1.41, 1.41, 1.41], "surface Ta": [2.58]}, "height_over_the_clean_face's_outermost_heavy_atom_ang": 1.9, "binding_energy_eV": {"r²SCAN": 131.85, "RPBE": 131.73, "PBEsol": 131.69}, "shifts": [{"from": "free PH3's P bonded to 3 H", "eV": {"r²SCAN": -1.91, "RPBE": -2.13, "PBEsol": -1.86}, "initial-state_part_in_r²SCAN_eV": 1.39, "final-state_part_in_r²SCAN_eV": -3.3}], "in_r²SCAN": {"bader_charge_without_and_with_the_hole_e": [1.43, 0.18], "species'_gain_of_bader_electrons_with_the_hole": 0.84, "correction_for_the_hole's_images_already_included_eV": 0.0}}, {"line": "Ta 4f7/2", "atom": "Ta2", "which_is": "surface Ta bonded to 5 N, and to P of the species", "atoms_like_it_with_itself": 1, "bond_lengths_ang": {"N": [2.2, 2.23, 2.25, 2.25, 2.28], "species P": [2.58]}, "height_over_the_clean_face's_outermost_heavy_atom_ang": -0.6, "binding_energy_eV": {"r²SCAN": 23.8, "RPBE": 23.67, "PBEsol": 23.65}, "shifts": [{"from": "the substrate's own line", "eV": {"r²SCAN": -0.22, "RPBE": -0.25, "PBEsol": -0.25}, "initial-state_part_in_r²SCAN_eV": -0.34, "final-state_part_in_r²SCAN_eV": 0.12}], "in_r²SCAN": {"bader_charge_without_and_with_the_hole_e": [1.79, 1.28], "correction_for_the_hole's_images_already_included_eV": 0.0}}], "agreement_of_the_functionals": {"shifts_whose_sign_they_agree_on": 2, "shifts_whose_sign_they_disagree_on": 0, "their_mean_span": "0.15 eV, or 14% of the shifts' mean size"}, "clean_face's_top_atoms'_binding_energies_in_r²SCAN_eV": ["Ta bonded to 5 N, 0.7 Å deep: 23.85"], "structure": {"about": "In Å, with z along the outward normal. The atoms with lines are numbered, and the rest of the species and the slab's nearest atoms follow.", "cell_ang": [[12.409, 0.0, 0.0], [0.0, 12.409, 0.0], [0.0, 0.0, 18.0]], "atoms": ["P1 0.00 0.00 0.00", "Ta2 -0.17 -0.22 -2.57", "H 1.18 -0.45 0.65", "H -0.05 1.30 0.55", "H -0.95 -0.62 0.84", "N -1.63 -1.80 -2.15", "N -1.74 1.35 -2.30", "N -0.15 -0.43 -4.80", "N 1.42 1.37 -2.45", "N 1.47 -1.80 -2.49", "Ta -1.52 1.32 -4.62", "Ta 1.22 1.28 -4.66", "Ta -3.14 -0.34 -2.62", "Ta -1.80 -1.78 -4.58", "Ta -0.23 -3.34 -2.63", "Ta 1.61 -1.76 -4.67", "Ta -0.25 2.99 -2.62", "Ta 3.11 -0.15 -2.62"]}, "run_times": ["the ground state of a slab in VASP, in PBEsol and then RPBE and then r²SCAN (100 atoms): 1,994 s on 16 vCPUs (AMD EPYC).", "a core hole of a slab in VASP, in PBEsol and then RPBE and then r²SCAN, 2 runs (100 atoms): 2,043 to 2,787 s each on 16 vCPUs (AMD EPYC)."]}